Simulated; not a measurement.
{"material": "amorphous SiO₂/largely crystalline HfO₂ with an oxide layer of 50% Ga and 50% Tc", "family": "dipole layers between amorphous silica and largely crystalline hafnia", "design": {"dopant": "Ga", "codopant": "Tc", "share": 50}, "added_cations_1e14_per_cm2": {"Ga": 3.63, "Tc": 3.63}, "method": "Learned potentials made this structure. NEP89 quenched the two films, and PET-MAD relaxed them, and then, with every mass set to 25 u, melted the middle of the stack at 5000 K, held it at 3200 K for 4.5 ps, cooled it to 1400 K in 9 ps and then to 100 K, and relaxed it. r²SCAN at 500 eV (PAW, Γ point, dipole correction) then relaxed it for up to 12 steps, towards 0.12 eV/Å. Atoms tagged 0 stayed where the potentials put them, and those tagged 2 moved as one body. The undoped stacks' and crystalline oxides' values were calculated beforehand in the DFT code, with the same PAW files. A threshold shift is the vacuum step of a blank, which is the same stack with a layer of HfO₂, less this stack's. In trials with Tc alone, no chain of bonds joined the silica to the hafnia in 8 of 11 cells. The shift of such a cell is that of two separate faces with the oxide between them, and not of a bonded gate stack.", "check_against_measurements": "This method missed its check: for six elements, differences between mean shifts were 0.32 V off, where 0.25 was allowed and predicting no change gives 0.44. That supports a large change's direction, and not its size. The other quantities are unchecked. No measured shift was compared for Ga. No measured shift was compared for Tc.", "limits": "There is no silicon channel, gate metal or fixed charge, and the layer was put at the interface by hand. The potentials have no explicit long-range electrostatics. PET-MAD's energies favour large dipoles more than r²SCAN's do, so it probably exaggerates differences between layers. The slab's free faces can set its gap. The melt's height is fixed by an assumed volume for each oxide, which the added thickness mostly repeats.", "note": "This is one small glass. Its step scatters from glass to glass by 0.6 to 1.2 V, depending on the layer, so only the mean of many is a prediction. A state's shares are as the DFT code divides it among the atoms, and another division would give other shares.", "zero_of_the_shifts": "The blank only adds HfO₂ to HfO₂, which should shift nothing, yet its vacuum step lies 0.26 ± 0.05 V from that of the stack with no layer, for an unknown cause. So the zero of these shifts is unsure by about that much, and those from the blank were mostly more negative than the measured ones. This layer's mean shift is negative from the blank and positive from the stack with no layer, so the calculation doesn't show which way it moves a threshold.", "threshold_shift_of_all_cells_V": {"mean": -0.066, "standard_error": 0.079, "cells": 108, "mean_from_the_stack_with_no_layer": 0.228}, "left_out_of_the_mean_because": "the gap was under 0.2 eV", "r2SCAN": {"vacuum_step_hafnia_less_silica_eV": -3.008, "slab_gap_eV": 0.029, "highest_filled_state_shares": {"O": 0.88, "Si": 0.03, "Hf": 0.0, "Ga": 0.0, "Tc": 0.08}, "lowest_empty_state_shares": {"O": 0.52, "Si": 0.01, "Hf": 0.01, "Ga": 0.0, "Tc": 0.45}, "threshold_shift_V": 1.331, "largest_force_left_eV_per_angstrom": 0.178, "dopants": {"Ga": {"effective_coordination_number": 4.22, "oxygen_bond_angstrom": 1.883, "share_of_its_oxygens_on_Si": 0.19, "share_of_its_oxygens_on_Hf": 0.75}, "Tc": {"effective_coordination_number": 3.96, "oxygen_bond_angstrom": 1.74, "share_of_its_oxygens_on_Si": 0.06, "share_of_its_oxygens_on_Hf": 0.44}}, "Si_O_Si_bridges": 46, "oxygens_on_one_Si": 5, "O_O_bonds": 0}, "structure_from_the_learned_potentials": {"cell_angstrom": [10.5, 10.5, 31.0], "elements": "O O O O Si O O Si Si Si O O Si O O O O Si Si O O O O O Si Si O Si O O O O O Si Si Si O Si Si Si Si O O O O O O Si O O O O O O O O O O Si Si Si O O Si O O Si O O O Si O O O Hf O O Hf O O O Hf O O Hf O Hf Hf O O O O Hf Hf Hf O O O Hf Hf O O O O O O O Hf Hf Hf Hf O O Hf Hf O O O O Hf O O Hf Hf O Hf O Hf O O O Hf O O O O O O Hf O O O O O O Ga O O O O O O Ga O O Ga O Tc O O Tc O O O Tc O Ga O O O Tc O", "tags": "0100101111100111011011101001101010000000011100100110101000010000011011102121121212222122211211122112222222111111122211111211211212121212222212111111111111111111111111111111", "positions_angstrom": [[6.782, 2.084, 7.699], [8.933, 8.144, 11.036], [2.41, 1.189, 8.496], [6.141, 0.869, 5.459], [10.486, 8.018, 11.59], [6.708, 7.78, 6.727], [5.34, 7.61, 12.408], [10.369, 0.645, 11.762], [0.038, 5.449, 9.997], [5.825, 8.98, 13.104], [2.312, 4.001, 16.371], [4.824, 8.987, 5.58], [7.979, 6.825, 7.145], [5.12, 4.99, 12.183], [4.449, 6.235, 10.087], [0.651, 6.908, 10.518], [10.348, 5.186, 8.381], [2.367, 0.395, 9.911], [8.291, 7.038, 10.053], [9.706, 1.882, 8.101], [1.186, 1.065, 10.699], [7.244, 9.052, 13.826], [8.962, 5.595, 10.39], [5.014, 4.557, 7.896], [5.132, 0.975, 11.292], [10.426, 5.354, 6.765], [1.465, 5.712, 6.313], [1.036, 3.512, 12.283], [2.195, 9.334, 9.48], [2.702, 5.34, 8.591], [0.689, 4.223, 10.831], [10.083, 3.88, 6.209], [2.697, 3.586, 12.422], [9.359, 0.531, 8.936], [7.016, 2.098, 6.086], [4.957, 0.007, 6.187], [5.346, 5.989, 5.637], [6.513, 0.741, 8.556], [1.21, 9.049, 8.219], [5.143, 7.518, 6.247], [9.977, 2.309, 6.555], [6.784, 6.744, 10.519], [9.2, 0.298, 13.056], [7.153, 4.635, 15.738], [9.336, 6.486, 6.27], [7.905, 10.429, 8.574], [3.716, 0.494, 10.761], [2.366, 6.455, 7.464], [0.948, 1.643, 6.22], [5.696, 10.281, 12.21], [6.105, 1.185, 10.038], [7.331, 5.355, 7.335], [0.183, 7.365, 13.037], [8.602, 1.874, 5.746], [4.074, 3.63, 10.181], [1.222, 7.476, 8.009], [6.362, 3.542, 5.686], [3.753, 7.246, 7.11], [2.174, 0.802, 6.9], [5.452, 6.378, 11.348], [5.979, 4.816, 6.616], [10.334, 9.829, 8.494], [5.356, 10.391, 7.785], [4.13, 4.898, 9.212], [1.809, 9.721, 6.872], [0.475, 9.542, 11.754], [4.19, 3.665, 11.814], [3.577, 0.885, 6.079], [9.269, 0.821, 10.523], [0.487, 4.386, 13.524], [8.442, 10.146, 14.296], [8.545, 7.534, 8.465], [7.622, 5.592, 23.714], [0.546, 7.056, 20.199], [2.37, 6.711, 24.011], [2.661, 6.863, 21.752], [2.263, 4.197, 21.603], [9.372, 1.46, 24.012], [9.352, 1.722, 21.89], [7.62, 8.118, 23.522], [0.508, 4.526, 19.772], [4.12, 4.128, 25.111], [4.112, 2.871, 23.528], [5.87, 8.084, 25.474], [2.37, 1.462, 24.012], [5.884, 7.141, 21.876], [5.872, 6.71, 24.006], [4.119, 9.377, 25.109], [2.373, 5.277, 25.541], [2.22, 9.163, 15.845], [8.971, 0.113, 18.182], [0.617, 8.118, 23.525], [7.786, 8.255, 21.483], [2.53, 0.509, 20.192], [4.098, 3.202, 21.4], [5.873, 5.276, 25.535], [0.618, 2.868, 23.53], [4.838, 7.514, 19.62], [9.394, 0.569, 20.079], [5.871, 1.46, 24.011], [9.371, 2.833, 25.483], [2.368, 8.084, 25.48], [5.87, 0.024, 25.538], [2.371, 0.026, 25.539], [4.12, 0.345, 23.719], [7.62, 2.868, 23.527], [5.87, 4.292, 21.677], [9.362, 5.681, 20.188], [7.585, 3.086, 21.432], [0.557, 3.098, 21.417], [5.89, 5.712, 20.194], [4.147, 0.673, 16.026], [2.728, 10.108, 18.148], [0.62, 9.373, 25.11], [7.621, 9.372, 25.108], [9.371, 0.023, 25.539], [8.849, 5.486, 17.733], [0.622, 1.727, 19.962], [4.063, 4.861, 20.008], [2.152, 5.67, 20.156], [6.921, 9.635, 20.36], [7.621, 0.343, 23.721], [9.13, 7.591, 16.232], [6.274, 8.664, 18.58], [9.37, 8.081, 25.477], [4.067, 8.302, 21.396], [2.386, 6.177, 18.11], [7.622, 4.126, 25.108], [5.831, 1.737, 21.844], [9.369, 5.275, 25.537], [0.713, 6.228, 15.745], [0.621, 4.125, 25.114], [2.416, 1.683, 21.875], [5.869, 2.836, 25.479], [4.385, 10.067, 20.504], [0.621, 0.342, 23.72], [0.622, 5.59, 23.721], [2.369, 2.835, 25.484], [9.372, 6.709, 24.008], [4.112, 8.12, 23.525], [7.609, 4.53, 19.88], [4.119, 5.594, 23.72], [3.512, 6.306, 15.534], [9.511, 9.406, 21.309], [9.2, 6.826, 21.899], [7.627, 0.804, 17.159], [9.402, 9.186, 15.204], [5.977, 5.259, 18.031], [7.608, 1.689, 19.986], [0.323, 2.084, 12.559], [4.746, 8.604, 17.045], [8.758, 6.309, 14.856], [0.6, 8.381, 21.509], [7.471, 8.056, 17.189], [7.703, 0.662, 15.369], [5.82, 0.819, 20.07], [9.352, 4.239, 21.635], [1.017, 9.835, 17.612], [0.295, 8.245, 17.381], [7.585, 2.775, 17.556], [3.906, 9.54, 15.859], [4.617, 9.091, 14.295], [0.601, 0.656, 16.702], [7.592, 7.124, 19.797], [2.24, 5.669, 16.429], [2.187, 9.356, 21.384], [10.232, 5.905, 13.918], [4.102, 1.941, 19.826], [6.141, 0.178, 18.161], [0.671, 9.956, 19.386], [7.412, 4.504, 17.366], [5.018, 2.321, 12.194]]}, "structure_after_r2SCAN": {"cell_angstrom": [10.5, 10.5, 31.0], "elements": "O O O O Si O O Si Si Si O O Si O O O O Si Si O O O O O Si Si O Si O O O O O Si Si Si O Si Si Si Si O O O O O O Si O O O O O O O O O O Si Si Si O O Si O O Si O O O Si O O O Hf O O Hf O O O Hf O O Hf O Hf Hf O O O O Hf Hf Hf O O O Hf Hf O O O O O O O Hf Hf Hf Hf O O Hf Hf O O O O Hf O O Hf Hf O Hf O Hf O O O Hf O O O O O O Hf O O O O O O Ga O O O O O O Ga O O Ga O Tc O O Tc O O O Tc O Ga O O O Tc O", "tags": "0100101111100111011011101001101010000000011100100110101000010000011011102121121212222122211211122112222222111111122211111211211212121212222212111111111111111111111111111111", "positions_angstrom": [[6.782, 2.084, 7.699], [9.025, 8.132, 11.008], [2.41, 1.189, 8.496], [6.141, 0.869, 5.459], [10.572, 7.98, 11.548], [6.708, 7.78, 6.727], [5.313, 7.622, 12.403], [10.417, 0.571, 11.731], [0.069, 5.415, 9.98], [5.849, 8.972, 13.096], [2.586, 3.915, 15.859], [4.824, 8.987, 5.58], [7.979, 6.825, 7.145], [5.158, 4.998, 12.18], [4.483, 6.234, 10.078], [0.73, 6.847, 10.508], [10.348, 5.186, 8.381], [2.405, 0.384, 9.889], [8.326, 7.034, 10.049], [9.706, 1.882, 8.101], [1.168, 1.068, 10.62], [7.324, 8.99, 13.703], [9.009, 5.597, 10.419], [5.014, 4.557, 7.896], [5.142, 0.981, 11.308], [10.426, 5.354, 6.765], [1.465, 5.712, 6.313], [1.103, 3.457, 12.224], [2.215, 9.331, 9.474], [2.702, 5.34, 8.591], [0.715, 4.155, 10.786], [10.083, 3.88, 6.209], [2.739, 3.599, 12.42], [9.359, 0.531, 8.936], [7.016, 2.098, 6.086], [4.957, 0.007, 6.187], [5.346, 5.989, 5.637], [6.513, 0.741, 8.556], [1.21, 9.049, 8.219], [5.143, 7.518, 6.247], [9.977, 2.309, 6.555], [6.832, 6.763, 10.572], [9.283, 0.258, 13.003], [7.609, 4.286, 15.585], [9.336, 6.486, 6.27], [7.905, 10.429, 8.574], [3.69, 0.544, 10.813], [2.366, 6.455, 7.464], [0.948, 1.643, 6.22], [5.685, 10.286, 12.227], [6.096, 1.172, 10.041], [7.331, 5.355, 7.335], [0.282, 7.332, 13.002], [8.602, 1.874, 5.746], [4.082, 3.634, 10.188], [1.222, 7.476, 8.009], [6.362, 3.542, 5.686], [3.753, 7.246, 7.11], [2.174, 0.802, 6.9], [5.473, 6.391, 11.345], [5.979, 4.816, 6.616], [10.334, 9.829, 8.494], [5.356, 10.391, 7.785], [4.13, 4.898, 9.212], [1.809, 9.721, 6.872], [0.566, 9.505, 11.718], [4.239, 3.676, 11.812], [3.577, 0.885, 6.079], [9.296, 0.799, 10.53], [0.441, 4.27, 13.448], [8.527, 10.036, 14.2], [8.545, 7.534, 8.465], [8.022, 5.287, 23.519], [0.938, 6.759, 20.002], [2.77, 6.406, 23.815], [3.048, 6.57, 21.554], [2.655, 3.923, 21.421], [9.772, 1.154, 23.817], [9.773, 1.418, 21.708], [8.02, 7.813, 23.327], [0.904, 4.236, 19.588], [4.52, 3.822, 24.915], [4.512, 2.566, 23.332], [6.271, 7.778, 25.278], [2.77, 1.157, 23.817], [6.27, 6.816, 21.694], [6.272, 6.404, 23.81], [4.52, 9.071, 24.913], [2.773, 4.972, 25.345], [2.344, 9.336, 15.69], [9.43, -0.205, 17.989], [1.017, 7.812, 23.329], [8.159, 7.93, 21.281], [2.91, 0.205, 19.96], [4.475, 2.9, 21.206], [6.274, 4.97, 25.339], [1.019, 2.563, 23.334], [5.148, 7.138, 19.466], [9.836, 0.265, 19.93], [6.272, 1.155, 23.815], [9.771, 2.527, 25.287], [2.768, 7.779, 25.285], [6.271, -0.281, 25.342], [2.772, -0.279, 25.343], [4.52, 0.04, 23.523], [8.02, 2.563, 23.331], [6.271, 3.967, 21.478], [9.752, 5.385, 19.995], [7.999, 2.78, 21.233], [0.961, 2.818, 21.226], [6.278, 5.385, 20.0], [4.487, 0.75, 16.033], [2.95, 10.161, 17.846], [1.02, 9.068, 24.914], [8.021, 9.067, 24.912], [9.772, -0.283, 25.344], [9.228, 5.285, 17.573], [1.004, 1.468, 19.765], [4.447, 4.52, 19.809], [2.553, 5.369, 19.94], [7.236, 9.319, 20.241], [8.022, 0.038, 23.525], [9.333, 7.457, 16.112], [6.467, 8.443, 18.444], [9.77, 7.776, 25.281], [4.443, 7.992, 21.207], [2.663, 5.848, 17.873], [8.023, 3.821, 24.912], [6.229, 1.409, 21.656], [9.77, 4.97, 25.341], [0.826, 6.084, 15.621], [1.022, 3.819, 24.918], [2.809, 1.392, 21.666], [6.27, 2.53, 25.283], [4.738, 9.688, 20.132], [1.022, 0.036, 23.524], [1.023, 5.285, 23.525], [2.77, 2.53, 25.289], [9.773, 6.404, 23.812], [4.512, 7.815, 23.329], [8.017, 4.205, 19.674], [4.52, 5.289, 23.524], [3.602, 6.374, 15.287], [9.902, 9.092, 21.122], [9.606, 6.529, 21.708], [8.022, 0.579, 17.065], [9.494, 9.072, 15.087], [6.368, 4.918, 17.853], [8.046, 1.356, 19.825], [0.492, 1.971, 12.539], [4.868, 8.553, 17.05], [8.813, 6.234, 14.738], [1.001, 8.077, 21.308], [7.674, 7.85, 17.09], [7.847, 0.552, 15.293], [6.2, 0.531, 19.908], [9.744, 3.943, 21.454], [1.152, 9.838, 17.36], [0.559, 8.19, 17.119], [8.108, 2.51, 17.477], [4.065, 9.649, 15.947], [4.756, 9.126, 14.38], [0.761, 0.745, 16.553], [7.952, 6.795, 19.634], [2.423, 5.55, 16.147], [2.578, 9.072, 21.197], [10.248, 5.832, 13.75], [4.508, 1.631, 19.656], [6.543, -0.034, 18.044], [1.071, 9.67, 19.208], [7.844, 4.218, 17.217], [5.055, 2.331, 12.202]]}, "run_times": ["melt and quench of 2 cells with the learned potential PET-MAD, 64 runs (172 atoms): 3,094 to 6,171 s each on 4 vCPUs (AMD EPYC, Intel Xeon).", "r²SCAN relaxation, 128 runs (172 atoms): 133 to 1,219 s each on 16 vCPUs (AMD EPYC, Intel Xeon).", "HSE06 single point, 4 runs (172 atoms): 680 to 1,584 s each on 16 vCPUs (AMD EPYC, Intel Xeon)."]}